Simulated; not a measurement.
{"molecule": "Ta(CH2Ph)Cl4", "what": "How (benzyl)tetrachlorotantalum ionises, takes up an electron and breaks into ions, in the gas", "formula": "C7H7Cl4Ta", "ligands": {"CH2Ph": "benzyl"}, "about": "Each species is calculated as one molecule in vacuum, in its lowest form found. Molecules are chosen to fill series, and some have never been made.", "series": ["The ions of TaCl4X, in the gas", "Ions by the loss of X from TaCl4X, in the gas", "Ions by the loss of Cl from TaCl4X, in the gas"], "method": {"program": "PySCF 2.15.1, with density fitting. Our own code converges most of its orbitals, by direct minimisation, moves the atoms, and does some of its sums in a faster order.", "structures": "Relaxed in ωB97X-D3(BJ) and def2-TZVP (def2-SVP on C and H past 12 atoms), with core potentials beyond Kr, and with diffuse s and p functions for an anion. Differences of its forces gave the harmonic vibrations. Hirshfeld's charges and spins rest on spherical, spin-restricted Hartree–Fock atoms in their ground configurations, with fractional fillings.", "search": "A neutral's shapes, conformers and spins were searched with the learned potential OrbMol-v2, and then with DFT. Each ion was relaxed in its likely spins, first in def2-SVP, from the neutral's structure, from forms that the potential proposed and, with up to 8 atoms, from stretched and bent ones. It's the lowest form that any start reached, even if its bonds changed. Other isomers weren't searched for, and may lie lower.", "energies": "Differences of single points on those structures, with all electrons and scalar relativity (X2C), in x2c-TZVPPall with diffuse s, p and d functions (on H, x2c-TZVPall with a diffuse s). Each electronic state is the lowest found in ωB97X-D3(BJ), and the other methods start from it. Open shells are unrestricted, and so is a singlet where that was found to lower it. The main method is ωB97M-V, whose VV10 term is added after convergence, and B2GP-PLYP is a double hybrid. Each species has the spin that is lowest in ωB97M-V, unless all three other functionals put another lower. PBE0, and r²SCAN more so, tend to spread a hole or an extra electron too widely, which makes such ions too stable. An anion counts only if it holds its electron, in ωB97M-V and at its own structure, since the energy of one that doesn't depends on the basis.", "shared_terms": "Every method's value includes the same spin–orbit shift, from two-component X2C with Boettger's screening, in a split-valence basis, with 30% exact and 70% non-collinear Slater exchange, whose spin part is scaled where a transition metal's spin would otherwise change. In tests that scaling itself lowered a state by up to 0.14 eV (2% of an ionisation energy), and which states had it isn't recorded. The shift can also miss much of a degenerate level's lowering, which matters most in small radicals of heavy metals. Adiabatic values and thresholds are for 0 K, with the same unscaled zero-point energies. Vertical ones have none. An affinity is positive where the anion lies below the neutral.", "neutrals_whose_search_was_refined_in_PBE0-D3(BJ)_in_dft": ["Ta(CH2Ph)Cl4", "TaCl4", "CH2Ph"]}, "checks_against_measurements": ["On 24 measured vertical ionisation energies of transition metals' compounds (d⁰ and d¹⁰ halides and oxides, metallocenes and two carbonyls), ωB97M-V is off by a mean of 0.22 eV (2.3%), which passes the limit of 5% that was set beforehand, as do its trends. It had no case like this one, so this counts as unchecked.", "On 23 measured adiabatic ionisation energies of transition metals' compounds (small oxides, carbonyls, Cp compounds and three monofluorides), ωB97M-V is off by a mean of 0.22 eV (2.9%), which passes the limit of 5% that was set beforehand, as do its trends. It had no case like this one, so this counts as unchecked.", "On 36 measured adiabatic electron affinities of transition metals' compounds (mostly oxides and carbonyls, with only two halides), ωB97M-V is off by a mean of 0.20 eV (9.8%), which passes the limit of 12% that was set beforehand, as do its trends. It had no case like this one, so this counts as unchecked.", "On 14 measured vertical detachment energies (two thirds of them of metal halides' closed-shell anions), ωB97M-V is off by a mean of 0.13 eV (2.7%), but that is too few to judge. It gave no value for 1 more. Its mean signed error is -2.0%, and its largest is 0.22 eV. Its differences between related molecules are 17% off, and 5 of the 5 that are clearly not zero have the right sign. The other methods' mean errors are PBE0-D3(BJ) 11.1% on 14, r²SCAN-D4 15.0% on 14, B2GP-PLYP-D3(BJ) 5.4% on 14, CCSD(T) 1.2% on 14.", "On 16 measured thresholds of dissociative ionisation (of halomethanes, three hydrides and three carbonyls), ωB97M-V is off by a mean of 0.25 eV (2.1%), which passes the limit of 3% that was set beforehand, as do its trends. It had no case like this one, so this counts as unchecked.", "Vertical affinities and the other thresholds have no check of their own."], "check_of_the_search": "120 of these molecules, of up to 25 atoms, were drawn at random and calculated again from other starts, with twice the search. Of 63 main-group ones, 59 kept their ionisation energies and adiabatic affinity within 0.05 eV (about 0.5% of an ionisation energy), and in 1 a value changed by over 0.2 eV or only one search found the ion. Of 57 with a transition metal, 54 kept their ionisation energies and adiabatic affinity within 0.05 eV (about 0.5% of an ionisation energy), and in none a value changed by over 0.2 eV or only one search found the ion.", "check_in_a_second_code": "Psi4 1.11 repeated ωB97M-V's single points for 56 small molecules drawn at random, from its own first guess and with no search for the electronic state. Of 99 adiabatic ionisation energies and affinities, 88 agree within 0.02 eV (about 0.2% of an ionisation energy, or 1% of an affinity), and 9 differ by over 0.1 eV. In 8 of those Psi4's total energies are the higher, as they would be if it stopped in a higher state. The median difference is 0.3 meV. ", "doubts": ["Some of these results are doubtful; see the notes after them."], "ionisation": {"vertical_ionisation_energy": {"eV": {"ωB97M-V": 8.89, "PBE0-D3(BJ)": 8.74, "r²SCAN-D4": 8.62, "B2GP-PLYP-D3(BJ)": 8.89}, "agreement": "They agree on its sign, and span 0.27 eV (3% of ωB97M-V's).", "of_which_eV": {"spin–orbit": 0.0}}, "adiabatic_ionisation_energy": {"eV": {"ωB97M-V": 8.23, "PBE0-D3(BJ)": 8.06, "r²SCAN-D4": 7.97, "B2GP-PLYP-D3(BJ)": 8.22}, "agreement": "They agree on its sign, and span 0.26 eV (3% of ωB97M-V's).", "of_which_eV": {"zero-point": -0.01, "spin–orbit": 0.0}}, "the_ion's_relaxation_from_the_neutral's_structure_in_ωB97M-V_eV": -0.66, "the_orbital_that_is_emptied_in_ωB97M-V": {"percent_on": {"C 2p": 73, "Ta 5d": 12, "Cl 3p": 11}, "rms_radius_Å": 2.3, "without_that_electron_it_is_a": "doublet"}}, "attachment": {"vertical_electron_affinity": {"eV": {"ωB97M-V": 2.07, "PBE0-D3(BJ)": 1.92, "r²SCAN-D4": 1.8, "B2GP-PLYP-D3(BJ)": 1.83}, "agreement": "They agree on its sign, and span 0.27 eV (13% of ωB97M-V's).", "of_which_eV": {"spin–orbit": 0.05}}, "adiabatic_electron_affinity": {"eV": {"ωB97M-V": 2.37, "PBE0-D3(BJ)": 2.17, "r²SCAN-D4": 2.08, "B2GP-PLYP-D3(BJ)": 2.1}, "agreement": "They agree on its sign, and span 0.29 eV (12% of ωB97M-V's).", "of_which_eV": {"zero-point": 0.06, "spin–orbit": 0.04}}, "anion's_vertical_detachment_energy": {"eV": {"ωB97M-V": 2.59, "PBE0-D3(BJ)": 2.39, "r²SCAN-D4": 2.26, "B2GP-PLYP-D3(BJ)": 2.31}, "agreement": "They agree on its sign, and span 0.33 eV (13% of ωB97M-V's).", "of_which_eV": {"spin–orbit": 0.05}}, "the_ion's_relaxation_from_the_neutral's_structure_in_ωB97M-V_eV": -0.25, "the_extra_electron's_orbital_in_the_relaxed_anion_in_ωB97M-V": {"percent_on": {"Ta 5d": 73, "Cl 3p": 18, "beyond the free atoms' filled and partly filled shells": 6}, "rms_radius_Å": 1.7, "without_that_electron_it_is_a": "singlet"}}, "breaking": {"a_threshold_is": "The least energy that an electron has to bring, for two parts at rest in their lowest forms. An ion can appear later than that, since no barrier or rate of breaking is calculated, and attachment happens only at the molecule's resonances, which aren't calculated either. A negative threshold means that the step gives out energy. To break a bond into neutrals or an ion pair, an electron usually has to excite the molecule first, which can take several eV more than the energy given. Only the breaks that are listed were calculated, and another, such as one within a ligand or the loss of H2 or HX, may need less.", "breaks": [{"parts": [{"species": "TaCl4", "name": "tantalum tetrachloride", "spins": {"TaCl4": "doublet", "TaCl4⁺": "singlet", "TaCl4⁻": "triplet"}, "in_ωB97M-V_eV": {"adiabatic ionisation energy": 7.26, "adiabatic electron affinity": 1.92}}, {"species": "CH2Ph", "name": "benzyl radical", "spins": {"CH2Ph": "doublet", "CH2Ph⁺": "singlet", "CH2Ph⁻": "singlet"}, "in_ωB97M-V_eV": {"adiabatic ionisation energy": 7.17, "adiabatic electron affinity": 0.87}}], "thresholds": [{"bond dissociation energy at 0 K": "Ta(CH2Ph)Cl4 → TaCl4 + CH2Ph", "eV": {"ωB97M-V": 1.98, "PBE0-D3(BJ)": 1.99, "r²SCAN-D4": 1.89, "B2GP-PLYP-D3(BJ)": 2.41}, "agreement": "They agree on its sign, and span 0.52 eV (26% of ωB97M-V's).", "of_which_eV": {"zero-point": -0.13, "spin–orbit": 0.0}}, {"dissociative ionisation": "e⁻ + Ta(CH2Ph)Cl4 → TaCl4⁺ + CH2Ph + 2 e⁻", "eV": {"ωB97M-V": 9.24, "PBE0-D3(BJ)": 9.12, "r²SCAN-D4": 8.91, "B2GP-PLYP-D3(BJ)": 9.43}, "agreement": "They agree on its sign, and span 0.52 eV (6% of ωB97M-V's).", "of_which_eV": {"zero-point": -0.11, "spin–orbit": 0.02}, "dissociation_energy_of_Ta(CH2Ph)Cl4⁺_into_these_in_ωB97M-V_eV": 1.01}, {"dissociative ionisation": "e⁻ + Ta(CH2Ph)Cl4 → TaCl4 + CH2Ph⁺ + 2 e⁻", "eV": {"ωB97M-V": 9.15, "PBE0-D3(BJ)": 9.26, "r²SCAN-D4": 9.24, "B2GP-PLYP-D3(BJ)": 9.4}, "agreement": "They agree on its sign, and span 0.25 eV (3% of ωB97M-V's).", "of_which_eV": {"zero-point": -0.06, "spin–orbit": 0.0}, "dissociation_energy_of_Ta(CH2Ph)Cl4⁺_into_these_in_ωB97M-V_eV": 0.92}, {"dissociative attachment": "e⁻ + Ta(CH2Ph)Cl4 → TaCl4⁻ + CH2Ph", "eV": {"ωB97M-V": 0.06, "PBE0-D3(BJ)": 0.2, "r²SCAN-D4": 0.19, "B2GP-PLYP-D3(BJ)": 0.66}, "agreement": "They agree on its sign, and span 0.60 eV (1000% of ωB97M-V's).", "of_which_eV": {"zero-point": -0.17, "spin–orbit": -0.02}, "dissociation_energy_of_Ta(CH2Ph)Cl4⁻_into_these_in_ωB97M-V_eV": 2.43}, {"dissociative attachment": "e⁻ + Ta(CH2Ph)Cl4 → TaCl4 + CH2Ph⁻", "eV": {"ωB97M-V": 1.11, "PBE0-D3(BJ)": 1.17, "r²SCAN-D4": 1.1, "B2GP-PLYP-D3(BJ)": 1.43}, "agreement": "They agree on its sign, and span 0.33 eV (30% of ωB97M-V's).", "of_which_eV": {"zero-point": -0.2, "spin–orbit": 0.0}, "dissociation_energy_of_Ta(CH2Ph)Cl4⁻_into_these_in_ωB97M-V_eV": 3.48}, {"ion pair": "e⁻ + Ta(CH2Ph)Cl4 → TaCl4⁻ + CH2Ph⁺ + e⁻", "eV": {"ωB97M-V": 7.22, "PBE0-D3(BJ)": 7.47, "r²SCAN-D4": 7.54, "B2GP-PLYP-D3(BJ)": 7.66}, "agreement": "They agree on its sign, and span 0.44 eV (6% of ωB97M-V's).", "of_which_eV": {"zero-point": -0.09, "spin–orbit": -0.02}}]}, {"parts": [{"species": "Ta(CH2Ph)Cl3", "name": "(benzyl)trichlorotantalum", "spins": {"Ta(CH2Ph)Cl3": "doublet", "Ta(CH2Ph)Cl3⁺": "singlet", "Ta(CH2Ph)Cl3⁻": "singlet"}, "in_ωB97M-V_eV": {"adiabatic ionisation energy": 6.4, "adiabatic electron affinity": 1.86}, "notes": ["Ta(CH2Ph)Cl3 has 2 further Ta–C contacts at a bonding distance (2.41, 2.61 Å)."]}, {"species": "Cl", "name": "chlorine atom", "spins": {"Cl": "doublet", "Cl⁺": "triplet", "Cl⁻": "singlet"}, "in_ωB97M-V_eV": {"adiabatic ionisation energy": 12.99, "adiabatic electron affinity": 3.59}}], "thresholds": [{"bond dissociation energy at 0 K": "Ta(CH2Ph)Cl4 → Ta(CH2Ph)Cl3 + Cl", "eV": {"ωB97M-V": 3.7, "PBE0-D3(BJ)": 3.75, "r²SCAN-D4": 3.88, "B2GP-PLYP-D3(BJ)": 3.9}, "agreement": "They agree on its sign, and span 0.20 eV (5% of ωB97M-V's).", "of_which_eV": {"zero-point": -0.08, "spin–orbit": -0.07}}, {"dissociative ionisation": "e⁻ + Ta(CH2Ph)Cl4 → Ta(CH2Ph)Cl3⁺ + Cl + 2 e⁻", "eV": {"ωB97M-V": 10.09, "PBE0-D3(BJ)": 10.04, "r²SCAN-D4": 10.09, "B2GP-PLYP-D3(BJ)": 10.04}, "agreement": "They agree on its sign, and span 0.05 eV (0% of ωB97M-V's).", "of_which_eV": {"zero-point": -0.05, "spin–orbit": -0.06}, "dissociation_energy_of_Ta(CH2Ph)Cl4⁺_into_these_in_ωB97M-V_eV": 1.87}, {"dissociative ionisation": "e⁻ + Ta(CH2Ph)Cl4 → Ta(CH2Ph)Cl3 + Cl⁺ + 2 e⁻", "eV": {"ωB97M-V": 16.68, "PBE0-D3(BJ)": 16.73, "r²SCAN-D4": 16.91, "B2GP-PLYP-D3(BJ)": 16.79}, "agreement": "They agree on its sign, and span 0.23 eV (1% of ωB97M-V's).", "of_which_eV": {"zero-point": -0.08, "spin–orbit": -0.04}, "dissociation_energy_of_Ta(CH2Ph)Cl4⁺_into_these_in_ωB97M-V_eV": 8.46}, {"dissociative attachment": "e⁻ + Ta(CH2Ph)Cl4 → Ta(CH2Ph)Cl3⁻ + Cl", "eV": {"ωB97M-V": 1.84, "PBE0-D3(BJ)": 1.88, "r²SCAN-D4": 2.05, "B2GP-PLYP-D3(BJ)": 1.92}, "agreement": "They agree on its sign, and span 0.21 eV (11% of ωB97M-V's).", "of_which_eV": {"zero-point": -0.15, "spin–orbit": -0.09}, "dissociation_energy_of_Ta(CH2Ph)Cl4⁻_into_these_in_ωB97M-V_eV": 4.21}, {"dissociative attachment": "e⁻ + Ta(CH2Ph)Cl4 → Ta(CH2Ph)Cl3 + Cl⁻", "eV": {"ωB97M-V": 0.11, "PBE0-D3(BJ)": 0.23, "r²SCAN-D4": 0.31, "B2GP-PLYP-D3(BJ)": 0.39}, "agreement": "They agree on its sign, and span 0.28 eV (255% of ωB97M-V's).", "of_which_eV": {"zero-point": -0.08, "spin–orbit": -0.03}, "dissociation_energy_of_Ta(CH2Ph)Cl4⁻_into_these_in_ωB97M-V_eV": 2.48}, {"ion pair": "e⁻ + Ta(CH2Ph)Cl4 → Ta(CH2Ph)Cl3⁺ + Cl⁻ + e⁻", "eV": {"ωB97M-V": 6.51, "PBE0-D3(BJ)": 6.52, "r²SCAN-D4": 6.52, "B2GP-PLYP-D3(BJ)": 6.53}, "agreement": "They agree on its sign, and span 0.02 eV (0% of ωB97M-V's).", "of_which_eV": {"zero-point": -0.05, "spin–orbit": -0.02}}]}], "notes": ["In ωB97M-V the lowest dissociative ionisation here is e⁻ + Ta(CH2Ph)Cl4 → TaCl4 + CH2Ph⁺ + 2 e⁻, at 9.15 eV. Another is lower in PBE0-D3(BJ) and r²SCAN-D4.", "In ωB97M-V the lowest dissociative attachment here is e⁻ + Ta(CH2Ph)Cl4 → TaCl4⁻ + CH2Ph, at 0.06 eV. Another is lower in B2GP-PLYP-D3(BJ)."]}, "structures": [{"species": "Ta(CH2Ph)Cl4", "spin": "singlet", "in_ωB97X-D3(BJ)": {"parts": [{"part": "Ta", "count": 1, "Hirshfeld_charge_e": 0.59}, {"part": "CH2Ph", "count": 1, "distances_Å": {"Ta–C": 2.165}, "Hirshfeld_charge_e": 0.01}, {"part": "Cl", "count": 2, "distances_Å": {"Ta–Cl": 2.325}, "Hirshfeld_charge_e": -0.16}, {"part": "Cl", "count": 2, "distances_Å": {"Ta–Cl": 2.285}, "Hirshfeld_charge_e": -0.14}], "angles_degrees": {"C–Ta–Cl": [87, 121, 123], "Cl–Ta–Cl": [88, 95, 116, 171]}, "zero_point_energy_eV": 3.416, "atoms_Å": "Ta 0.000 0.000 0.000; C -1.179 0.400 -2.997; C -1.925 1.497 -3.417; C -3.157 1.776 -2.822; C -3.661 0.924 -1.836; C -2.917 -0.172 -1.413; C -1.645 -0.444 -1.964; C -0.758 -1.494 -1.371; H -0.213 0.193 -3.460; H -1.538 2.144 -4.208; H -3.733 2.650 -3.139; H -4.638 1.121 -1.387; H -3.312 -0.828 -0.636; H -1.304 -2.307 -0.880; H -0.002 -1.879 -2.066; Cl -1.606 -0.738 1.511; Cl 1.594 -0.523 1.551; Cl 1.715 0.370 -1.525; Cl -0.713 2.177 0.013"}}, {"species": "Ta(CH2Ph)Cl4⁺", "spin": "doublet", "⟨S²⟩_in_ωB97M-V": 0.77, "starts_relaxed": {"by the learned potential": 27, "by DFT": 3}, "in_ωB97X-D3(BJ)": {"parts": [{"part": "Ta", "count": 1, "Hirshfeld_charge_e": 0.64, "Hirshfeld_spin": 0.17}, {"part": "CH2Ph", "count": 1, "distances_Å": {"Ta–C": 2.563}, "Hirshfeld_charge_e": 0.5, "Hirshfeld_spin": 0.72}, {"part": "Cl", "count": 2, "distances_Å": {"Ta–Cl": 2.273}, "Hirshfeld_charge_e": -0.06, "Hirshfeld_spin": 0.03}, {"part": "Cl", "count": 2, "distances_Å": {"Ta–Cl": 2.231}, "Hirshfeld_charge_e": -0.01, "Hirshfeld_spin": 0.01}], "angles_degrees": {"C–Ta–Cl": [78, 116, 143], "Cl–Ta–Cl": [92, 102, 107, 145]}, "zero_point_energy_eV": 3.402, "atoms_Å": "Ta 0.000 0.000 0.000; C -1.245 0.354 -3.120; C -1.971 1.467 -3.497; C -3.201 1.746 -2.874; C -3.722 0.889 -1.888; C -3.010 -0.229 -1.500; C -1.738 -0.528 -2.099; C -0.984 -1.662 -1.686; H -0.295 0.124 -3.608; H -1.593 2.128 -4.280; H -3.767 2.633 -3.172; H -4.691 1.107 -1.433; H -3.413 -0.904 -0.742; H -1.462 -2.425 -1.068; H -0.129 -1.982 -2.285; Cl -1.445 -1.190 1.290; Cl 1.465 0.172 1.674; Cl 1.661 -0.144 -1.544; Cl -0.794 2.073 -0.113"}}, {"species": "Ta(CH2Ph)Cl4⁻", "spin": "doublet", "⟨S²⟩_in_ωB97M-V": 0.75, "starts_relaxed": {"by the learned potential": 27, "by DFT": 3}, "in_ωB97X-D3(BJ)": {"parts": [{"part": "Ta", "count": 1, "Hirshfeld_charge_e": 0.45, "Hirshfeld_spin": 0.78}, {"part": "CH2Ph", "count": 1, "distances_Å": {"Ta–C": 2.177}, "Hirshfeld_charge_e": -0.33, "Hirshfeld_spin": 0.05}, {"part": "Cl", "count": 2, "distances_Å": {"Ta–Cl": 2.421}, "Hirshfeld_charge_e": -0.31, "Hirshfeld_spin": 0.06}, {"part": "Cl", "count": 1, "distances_Å": {"Ta–Cl": 2.346}, "Hirshfeld_charge_e": -0.27, "Hirshfeld_spin": 0.04}, {"part": "Cl", "count": 1, "distances_Å": {"Ta–Cl": 2.344}, "Hirshfeld_charge_e": -0.22, "Hirshfeld_spin": 0.0}], "angles_degrees": {"C–Ta–Cl": [89, 111, 123], "Cl–Ta–Cl": [88, 92, 93, 126, 175]}, "zero_point_energy_eV": 3.359, "atoms_Å": "Ta 0.000 0.000 0.000; C -1.276 0.428 -3.075; C -2.061 1.477 -3.551; C -3.321 1.723 -2.999; C -3.790 0.901 -1.970; C -3.004 -0.146 -1.492; C -1.728 -0.408 -2.033; C -0.826 -1.430 -1.419; H -0.277 0.265 -3.485; H -1.676 2.121 -4.348; H -3.930 2.558 -3.360; H -4.770 1.089 -1.521; H -3.360 -0.762 -0.663; H -1.380 -2.248 -0.937; H -0.079 -1.816 -2.127; Cl -1.681 -0.677 1.606; Cl 1.609 -1.010 1.378; Cl 1.772 0.483 -1.578; Cl -0.663 2.247 0.094"}}], "notes_on_the_results": {"doubts": ["The singlet of TaCl4⁻ lies too close to its triplet to be sure of its spin.", "In the reference determinant of B2GP-PLYP-D3(BJ), CH2Ph is a mixture of spins (⟨S²⟩ is 0.95, against 0.75 for a pure doublet), which makes B2GP-PLYP-D3(BJ) less sure."]}, "run_times": ["ωB97X-D3(BJ) relaxations of a neutral species, with its vibrations, and its single points in four functionals and with spin–orbit coupling, and its ions at that structure, its Hartree–Fock orbitals and its dipole in small fields, in PySCF, 2 runs (18 to 19 atoms): 2,249 to 2,959 s each on 16 vCPUs (AMD EPYC, Intel Xeon).", "search over the ions' shapes, conformers and spins, with the learned potential OrbMol-v2, 4 runs (5 to 19 atoms): 27 to 130 s each on 4 vCPUs (AMD EPYC).", "ωB97X-D3(BJ) relaxations of a cation, with its vibrations, and its single points in four functionals and with spin–orbit coupling, in PySCF, 2 runs (18 to 19 atoms): 1,391 to 3,282 s each on 16 vCPUs (AMD EPYC).", "ωB97X-D3(BJ) relaxations of an anion, with its vibrations, and its single points in four functionals and with spin–orbit coupling, in PySCF, 2 runs (18 to 19 atoms): 2,552 to 2,720 s each on 16 vCPUs (AMD EPYC).", "ωB97X-D3(BJ) relaxations of a neutral species, with its vibrations, and its single points in four functionals and with spin–orbit coupling, and its ions at that structure, its Hartree–Fock orbitals and its dipole in small fields, in PySCF, 2 runs (5 to 14 atoms): 493 to 790 s each on 8 vCPUs (AMD EPYC).", "ωB97X-D3(BJ) relaxations of a cation, with its vibrations, and its single points in four functionals and with spin–orbit coupling, in PySCF, 2 runs (5 to 14 atoms): 276 to 286 s each on 8 vCPUs (AMD EPYC).", "ωB97X-D3(BJ) relaxations of an anion, with its vibrations, and its single points in four functionals and with spin–orbit coupling, in PySCF, 2 runs (5 to 14 atoms): 333 to 1,325 s each on 8 vCPUs (AMD EPYC).", "search over shapes, conformers and spins, with the learned potential OrbMol-v2 (18 atoms): 39 s on 4 vCPUs (AMD EPYC).", "ωB97X-D3(BJ) relaxations of a neutral species, with its vibrations, and its single points in four functionals and with spin–orbit coupling, and its ions at that structure, its Hartree–Fock orbitals and its dipole in small fields, in PySCF (1 atoms): 20 s on 4 vCPUs (AMD EPYC).", "ωB97X-D3(BJ) relaxations of a cation, with its vibrations, and its single points in four functionals and with spin–orbit coupling, in PySCF (1 atoms): 14 s on 4 vCPUs (AMD EPYC).", "ωB97X-D3(BJ) relaxations of an anion, with its vibrations, and its single points in four functionals and with spin–orbit coupling, in PySCF (1 atoms): 13 s on 4 vCPUs (AMD EPYC)."]}